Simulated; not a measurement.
{"formula": "Y3InC", "space_group": "Pm-3m", "property": "Seebeck coefficient against doping and temperature", "of": {"carriers": "holes"}, "method": {"name": "Boltzmann equation at a constant relaxation time, on HSE06's bands with spin–orbit coupling, as our own script fitted them to its levels and r²SCAN's", "program": "The DFT code and BoltzTraP2 26.3.1", "known_error": "In our tests on five undoped semimetals at 300 K, it had the wrong sign in two, and missed the measured coefficients by 8 to 79 μV/K, while it gave another, Fe₂VAl, a false gap of about 1 eV. In later tests with the DFT code on ScAs and WSi₂, whose bands overlap by over 1 eV, it had the right signs, and missed their small coefficients by up to 7 μV/K. Our only test on a doped crystal whose bands overlap by over 0.1 eV in r²SCAN was Cu₃SbSe₄, which is really a semiconductor, and there it missed measured coefficients by up to 370 μV/K."}, "notes": ["BoltzTraP2 interpolated the bands from 176 k-points that symmetry leaves distinct, and misses further points near the edges by about 1 meV.", "Each mass is that of one parabolic band with as many holes and the same conductivity or Seebeck coefficient. Those are of the holes alone, and count the undoped crystal's own among them.", "While one sign of carrier conducts, the coefficient depends on how the relaxation time changes with energy, and not on its length. The second set of values has scattering in proportion to the density of states, which in doped crystals missed measurements by more, nearly always falling short, and sometimes had the wrong sign. Among undoped semimetals it had the measured sign in CoSi, NbP, NbAs, TaAs and ScAs, but on r²SCAN's bands not in Fe₂VAl.", "Doping only moves the Fermi level in the static crystal's bands, which is crude at 10²¹ per cm³. Phonon drag and polarons are left out, and whether the crystal can be so doped or so heated isn't calculated."], "caution": "Some of these results are doubtful; see the notes after them.", "values": {"net_doping_per_cm3": [1e+18, 1e+19, 1e+20, 1e+21], "seebeck_coefficient_microvolt_per_K": {"300 K": [-37, -34, 3, 38], "600 K": [-31, -29, 5, 70], "900 K": [-20, -18, 7, 92]}, "seebeck_coefficient_with_scattering_by_density_of_states_microvolt_per_K": {"300 K": [21, 22, 19, -33], "600 K": [19, 19, 16, -36], "900 K": [9, 9, 8, -31]}, "conductivity_over_relaxation_time_1e18_per_ohm_m_s": {"300 K": [13, 12, 11, 38], "600 K": [15, 15, 14, 37], "900 K": [18, 18, 18, 35]}, "undoped_seebeck_coefficient_microvolt_per_K": {"300 K": -37, "600 K": -32, "900 K": -21}, "undoped_seebeck_coefficient_with_scattering_by_density_of_states_microvolt_per_K": {"300 K": 21, "600 K": 19, "900 K": 9}, "undoped_conductivity_over_relaxation_time_1e18_per_ohm_m_s": {"300 K": 13, "600 K": 15, "900 K": 18}, "undoped_carriers_of_each_sign_per_cm3": {"300 K": 6.7e+19, "600 K": 1e+20, "900 K": 1.6e+20}, "fermi_level_below_the_valence_band_top_eV": {"300 K": [0.15, 0.16, 0.21, 0.48], "600 K": [0.17, 0.17, 0.21, 0.46], "900 K": [0.18, 0.18, 0.21, 0.42]}, "conductivity_mass_in_electron_masses": {"300 K": [0.36, 0.36, 0.39, 0.74], "600 K": [0.41, 0.41, 0.44, 0.77], "900 K": [0.51, 0.51, 0.53, 0.83]}, "seebeck_mass_in_electron_masses": {"300 K": [0.41, 0.41, 0.45, 1.3], "600 K": [0.48, 0.48, 0.52, 1.2], "900 K": [0.63, 0.63, 0.68, 1.2]}, "highest_power_factor_over_relaxation_time_1e10_W_per_m_K2_s": {"300 K": 5.5, "600 K": 18, "900 K": 30}, "doping_at_that_power_factor_per_cm3": {"300 K": 1e+21, "600 K": 1e+21, "900 K": 1e+21}, "seebeck_coefficient_at_that_power_factor_microvolt_per_K": {"300 K": 38, "600 K": 70, "900 K": 92}, "overlap_of_these_bands_eV": 0.25}, "structure": {"cell": {"a": 4.919}, "sites": [["Y", "3c", 0, 0.5, 0.5], ["In", "1a", 0, 0, 0], ["C", "1b", 0.5, 0.5, 0.5]], "relaxed_in": "r²SCAN", "starting_structure": "a calculated one from the Materials Project"}, "ground_state": {"method": "r²SCAN", "program": "dft", "energy_above_hull_meV_per_atom": 0, "magnetic_order": "none"}, "notes_on_the_results": {"notes": ["The bands are r²SCAN's, corrected by a fit to HSE06's own levels at 56 k-points. Near the edges the fit misses a point that is left out of it by about 6 meV, on average.", "The bands have an overlap of 0.25 eV, against an overlap of 0.17 eV in r²SCAN with spin–orbit coupling. A narrow gap or an overlap can change much with the method, and these results with it.", "Within 0.3 eV of their top, the valence bands have maxima at Γ (one valley).", "If the real crystal has a gap, even HSE06 may leave it too narrow or closed, since the structure was relaxed without one, which can move the bonds that set it.", "The undoped crystal's own electrons and holes change the coefficient by 10 μV/K or more up to 10²⁰ per cm³ at 300 K, up to 10²⁰ at 600 K and up to 10²⁰ at 900 K, and the second set's often at heavier doping and lower temperature too. Those values, of which some even have their sign reversed, hang on the overlap, and on giving electrons and holes the same relaxation time.", "The undoped values hang on the overlap, and the coefficient above all on the assumption that electrons and holes have the same relaxation time. At 300, 600 and 900 K the two sets disagree even in its sign, so the bands alone don't settle it.", "The highest power factor is sought among the dopings of 10¹⁷ to 10²¹ per cm³ that give the coefficient the carriers' own sign, and leave the Fermi level within 0.5 eV of the overlap. At 300, 600 and 900 K it is still rising at one of those limits. At 300, 600 and 900 K its coefficient is under 100 μV/K in size, so the carriers' own conduction of heat would leave a poor thermoelectric.", "The remaining notes are on the crystal's structure and ground state.", "The ground state's bands, in r²SCAN, touch or overlap only slightly, and that functional can close a real gap."]}, "run_times": {"this_property": ["r²SCAN+SOC single point with band energies, 5 runs (5 atoms, 500 k-points): from 9 s (bands at 9 k-points) to 15 s (bands at 28 k-points) on 4 vCPUs (AMD EPYC), summing to 63 s.", "r²SCAN+SOC single point with band energies, 3 runs (5 atoms, 500 k-points): from 8 s to 10 s (both of those: bands at 46 k-points) on 16 vCPUs (AMD EPYC), summing to 26 s.", "Gaussian-process model of a hybrid's correction to the bands, 3 runs: 1 to 2 s each on 4 vCPUs (AMD EPYC), summing to 5 s.", "HSE06+SOC single point with band energies, 2 runs (5 atoms, 54 k-points, light settings): 3.1 min (bands at 20 k-points) and 5.6 min (bands at 28 k-points) on 16 vCPUs (AMD EPYC).", "BoltzTraP2, band interpolation and Boltzmann transport (5 atoms, 8 bands, 176 irreducible k-points): 12 s on 4 vCPUs (AMD EPYC).", "BoltzTraP2, band interpolation and search for valleys (5 atoms, 8 bands, 176 irreducible k-points): 11 s on 4 vCPUs (AMD EPYC).", "Together these used 2.5 vCPU-hours."]}}